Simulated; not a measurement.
{"formula": "CdZnSe2", "space_group": "Cm", "property": "point defect", "of": {"defect": "interstitial Cd"}, "method": {"name": "HSE06 supercell at one k-point, with the atoms held where r²SCAN+rVV10 left them after a search in PBEsol, and corrected for its size", "program": "VASP 6.6.1, with our DFT code for the band gap and the permittivities, and pydefect 0.10.1 for the correction", "known_error": "This sort of defect wasn't checked systematically, but donors' levels deeper than 0.1 eV were 0.3 eV from measured ones on average, and anion vacancies' 0.5 eV."}, "notes": ["Charges from +2 to 0 were calculated, in a supercell of 48 atoms whose images lie 11.0 Å apart. There, at one mean-value k-point, away from Γ, VASP relaxed seven defect structures with PBEsol, and then, with r²SCAN+rVV10, the best at each charge that the defect held. A relaxation stops, often at its first step in the second functional, once it is predicted to gain under 4 meV more in the first or 8 meV in the second, and that gain is counted. One that runs out of steps may have up to 50 meV left. The size correction (after Kumagai and Oba) uses a static permittivity of 9.7 to 9.8 by axis.", "Only its likeliest places were calculated, so a lower one may have been missed. Only the nearest neighbours are listed, so longer bonds may be left out.", "A shallow level's depth isn't the hybrid's own, since the model takes its mass and permittivity from the study in r²SCAN.", "The remaining notes are on the crystal's structure and ground state.", "The gap in r²SCAN+rVV10 is typically 20 to 30% too narrow, by our tests."], "caution": "Some of these results are doubtful; see the notes after them.", "structure": {"cell": {"a": 13.726, "b": 4.123, "c": 7.23, "beta": 99.62}, "sites": [["Cd", "2a", 0, 0, 0], ["Cd", "2a", 0.2438, 0, 0.7335], ["Zn", "2a", 0.4926, 0, 0.484], ["Zn", "2a", 0.7485, 0, 0.2447], ["Se", "2a", 0.1949, 0, 0.0709], ["Se", "2a", 0.4381, 0, 0.7878], ["Se", "2a", 0.6731, 0, 0.5285], ["Se", "2a", 0.9295, 0, 0.3179]], "relaxed_in": "r²SCAN+rVV10", "starting_structure": "a calculated one from the Alexandria database"}, "values": {"host_band_gap_eV": 1.85, "stable_charges": [2, 1, 0], "further_charges_may_be_stable": true, "transition_levels": [{"charges": "+2/+1", "above_valence_band_eV": 1.78, "below_conduction_band_eV": 0.07, "kind": "shallow donor"}, {"charges": "+1/0", "above_valence_band_eV": 1.83, "below_conduction_band_eV": 0.02, "kind": "shallow donor"}]}, "ground_state": {"method": "r²SCAN+rVV10", "program": "our DFT code", "energy_above_hull_meV_per_atom": 10, "magnetic_order": "none"}, "notes_on_the_results": {"notes": ["VASP then ran HSE06 on three of the defect's structures and on the perfect cell, with the atoms held. Those are the states that were stable in r²SCAN or might become so, and the hybrid hasn't tested any other charge. The valence-band top is the perfect cell's highest level, moved by r²SCAN's step from its k-point to the true top, and the gap of 1.8 eV is HSE06's by our DFT code.", "As the Fermi level rises through the gap, the defect's charge goes from +2 to +1, then 0. (+2/+1) is shallow: no deeper state of its electron was found, and a hydrogen-like model with a calculated band mass of 0.12 free-electron masses binds it by roughly 0.07 eV. (+1/0) is shallow: no deeper state of its electron was found, and a hydrogen-like model with a calculated band mass of 0.12 free-electron masses binds it by roughly 0.017 eV. No negative state was found to be stable in the gap.", "Counting from the valence-band top, the study from r²SCAN+rVV10's energies, in the same gap, has (+2/0) at 1.76 eV.", "At a charge of +2, it has 4 Se at 2.66 Å, 2 Zn at 3.07 to 3.15 Å and 4 Cd at 3.08 to 3.15 Å.", "No run was made at a negative charge, since the search stops where PBEsol shows no level of the defect's own for more electrons, so such a state isn't ruled out.", "The remaining notes are on the crystal's structure and ground state.", "Another structure of this formula, one built by analogy in space group I-42d, lies 5 meV per atom below the crystal."]}, "run_times": {"this_property": ["Our DFT code, r²SCAN single point, 2 runs (8 atoms): 9 s (48 k-points) and 24 s (200 k-points) on 4 vCPUs (AMD EPYC).", "Our DFT code, r²SCAN single point with band energies, 3 runs (8 atoms): from 8 s (48 k-points, bands at 5 k-points) to 26 s (48 k-points, bands at 108 k-points) on 4 vCPUs (AMD EPYC), summing to 51 s.", "Our DFT code, HSE06 single point (8 atoms, 80 k-points): 1.8 min on 16 vCPUs (AMD EPYC).", "Our DFT code, r²SCAN DFPT Γ-point phonons, permittivity and Born charges with their ground state (8 atoms, 128 k-points, 363-point k-mesh for the density and further k-points of its own for the field's response): 2.2 min on 16 vCPUs (AMD EPYC).", "pydefect, finite-size charge corrections, 9 runs: 2 to 3 s each on 4 vCPUs, summing to 22 s.", "Its runs, timed or not, include those on the perfect crystal, and the semilocal search for the defect's structures."]}}